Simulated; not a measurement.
{"material": "amorphous La₀.₉Al₀.₁O₁.₅ on GaN", "family": "amorphous insulators on GaN and silicon carbide", "design": {"channel": "GaN", "host": "La", "guest": "Al", "share": 0.1, "nitrogen": 0}, "what": "one cell of amorphous La₀.₉Al₀.₁O₁.₅", "formula": "Al4La34O57", "method": "Quenched from the melt with the learned potential PET-MAD, which also gave the vibrations, and relaxed with its cell in r²SCAN (our DFT code). The gap with vibrations is from one snapshot, so its difference from the gap at rest is noisy. A gap is at Γ. It passes over one filled level for every 20 anions, and up to as many empty ones that are spread over fewer than ten atoms. The optical permittivity is from r²SCAN in VASP.", "check_against_measurements": {"summary": "Barriers for holes were compared with 18 photoemission values from three groups, mostly of simple oxides on GaN. A change of insulator within one group's values was 0.63 eV off, against 1.03 eV for predicting no change, but among the metal oxides alone it was hardly better than predicting no change. Barriers for electrons failed the same check (1.6 eV off, no better than no change), and oxynitrides, the interface's own dipole and the other properties are unchecked.", "properties": {"barrier for holes": {"bar": "missed, with an error in a change of 0.63 eV, where 0.5 was allowed and predicting no change gives 1.03", "least_change_taken_as_resolved": "0.65 eV"}}, "failed": {"barrier for electrons": "an error in a change of 1.63 eV, against a bar of 0.50 and 1.60 for predicting no change"}}, "known_limit": "Against 12 measured cases on GaN and SiC, ten of this method's conduction edges were within about 0.8 eV, as often high as low. MgO's was about 3 eV too low, and that of an oxide of Al and Ti 1.5 eV too high. So a change in the barrier for electrons between insulators was no better than predicting none.", "caveats": ["By our own rule, a cell is partly crystallised if its cations' strongest Bragg peak is over half a perfect crystal's. Glassy ones have 0.15 to 0.4 of it, and some lie between.", "The hybrid's gaps of these glasses can miss those of real films by about 2 eV either way. Silica's is 9.9 eV against a measured 8.9 (Afanas'ev and Stesmans, 2000), and MgO's barriers on GaN are 2.3 eV for holes and 0.1 for electrons, against a measured 1.2 and 2.8 (Supardan and colleagues, 2019)."], "quench_ps": 13.8, "partly_crystallised": false, "density_g_cm3": 5.65, "optical_permittivity_zz": 3.887, "gap_ev": {"r2scan": 3.734, "hse06": 4.723, "dielectric_dependent_pbe0": 5.521, "dielectric_dependent_pbe0_with_vibrations": 5.201}, "cations": {"Al": {"anions_around": 4.25, "median_bond_angstrom": 1.776}, "La": {"anions_around": 6.059, "median_bond_angstrom": 2.428}}, "largest_force_left_ev_angstrom": 0.072, "structure_from_learned_potential": {"lattice_angstrom": [[11.952, 0.0, 0.0], [0.0, 11.952, 0.0], [0.0, 0.0, 11.952]], "sites_fractional": [["O", 0.6321, 0.6831, 0.0641], ["O", 0.551, 0.9809, 0.3437], ["La", 0.9112, 0.1773, 0.3994], ["La", 0.8369, 0.353, 0.1408], ["La", 0.0932, 0.7124, 0.6692], ["O", 0.1017, 0.5362, 0.5426], ["La", 0.4362, 0.4814, 0.5473], ["O", 0.1096, 0.2915, 0.3751], ["La", 0.879, 0.7358, 0.1458], ["La", 0.1142, 0.3425, 0.608], ["La", 0.4794, 0.5839, 0.1997], ["Al", 0.6959, 0.5408, 0.0336], ["O", 0.9622, 0.6292, 0.7755], ["O", 0.3742, 0.6719, 0.5231], ["La", 0.7325, 0.3627, 0.524], ["La", 0.5669, 0.2921, 0.0576], ["La", 0.3357, 0.0958, 0.1044], ["O", 0.0807, 0.8981, 0.7305], ["O", 0.6265, 0.4677, 0.1502], ["O", 0.362, 0.6896, 0.8216], ["O", 0.2803, 0.9842, 0.2474], ["La", 0.7989, 0.222, 0.8541], ["La", 0.1342, 0.0035, 0.5609], ["O", 0.5865, 0.2188, 0.8718], ["O", 0.7237, 0.1527, 0.4589], ["Al", 0.4188, 0.0084, 0.6047], ["O", 0.3237, 0.4997, 0.3098], ["O", 0.1204, 0.0744, 0.0356], ["La", 0.3823, 0.8753, 0.3709], ["O", 0.2015, 0.3628, 0.7881], ["O", 0.5696, 0.8173, 0.8714], ["Al", 0.0811, 0.2948, 0.2299], ["La", 0.7905, 0.6365, 0.6627], ["La", 0.929, 0.0615, 0.0726], ["La", 0.2141, 0.6467, 0.4181], ["O", 0.7722, 0.8167, 0.2939], ["La", 0.3222, 0.5086, 0.8834], ["O", 0.272, 0.9072, 0.9938], ["O", 0.9241, 0.7659, 0.5948], ["La", 0.9598, 0.4864, 0.395], ["La", 0.1665, 0.5707, 0.1521], ["La", 0.1393, 0.2826, 0.9604], ["La", 0.6772, 0.9788, 0.5657], ["O", 0.9357, 0.3084, 0.5378], ["O", 0.5061, 0.9916, 0.0436], ["O", 0.5923, 0.5673, 0.6452], ["O", 0.8123, 0.5378, 0.5012], ["O", 0.1482, 0.4805, 0.9825], ["O", 0.8368, 0.5548, 0.0832], ["O", 0.5422, 0.359, 0.4445], ["O", 0.4261, 0.4143, 0.7272], ["O", 0.9503, 0.3271, 0.9476], ["O", 0.4742, 0.4275, 0.9659], ["La", 0.5517, 0.0307, 0.8569], ["La", 0.4135, 0.7855, 0.9927], ["O", 0.4965, 0.8902, 0.5647], ["O", 0.0521, 0.6956, 0.0605], ["La", 0.5006, 0.7397, 0.6857], ["O", 0.7286, 0.0359, 0.7497], ["O", 0.3773, 0.0055, 0.746], ["O", 0.7972, 0.8301, 0.9637], ["O", 0.008, 0.6618, 0.312], ["La", 0.6257, 0.8961, 0.1932], ["O", 0.8238, 0.3508, 0.335], ["O", 0.484, 0.7791, 0.222], ["O", 0.025, 0.4274, 0.199], ["O", 0.9698, 0.91, 0.1924], ["O", 0.7028, 0.8112, 0.6656], ["O", 0.9573, 0.0059, 0.4809], ["O", 0.3074, 0.1725, 0.916], ["O", 0.7118, 0.6082, 0.8805], ["O", 0.1396, 0.8137, 0.4954], ["O", 0.7181, 0.4015, 0.9683], ["O", 0.2097, 0.278, 0.1612], ["La", 0.3495, 0.2341, 0.7292], ["La", 0.9367, 0.8222, 0.4111], ["O", 0.9352, 0.0582, 0.8764], ["O", 0.1685, 0.1483, 0.6892], ["O", 0.3473, 0.6128, 0.0645], ["La", 0.5426, 0.1689, 0.397], ["O", 0.2474, 0.7394, 0.2556], ["La", 0.9628, 0.5294, 0.9329], ["La", 0.3083, 0.313, 0.3385], ["La", 0.1826, 0.013, 0.8551], ["Al", 0.6804, 0.7435, 0.9344], ["O", 0.7537, 0.3563, 0.7171], ["O", 0.2995, 0.3289, 0.5381], ["O", 0.4512, 0.2209, 0.2215], ["O", 0.5223, 0.1125, 0.5965], ["La", 0.6045, 0.4378, 0.8067], ["O", 0.3206, 0.0258, 0.4982], ["O", 0.9709, 0.2027, 0.2025], ["La", 0.1532, 0.8708, 0.1489], ["La", 0.8713, 0.9058, 0.7868], ["O", 0.7621, 0.1815, 0.0576]]}, "structure_after_r2scan": {"lattice_angstrom": [[12.365, -0.216, -0.529], [-0.216, 12.328, 0.418], [-0.529, 0.418, 11.112]], "sites_fractional": [["O", 0.6504, 0.6555, 0.0805], ["O", 0.5822, 0.9468, 0.3297], ["La", 0.9249, 0.1785, 0.4407], ["La", 0.8383, 0.3398, 0.1521], ["La", 0.1027, 0.7444, 0.7319], ["O", 0.1424, 0.5497, 0.547], ["La", 0.4245, 0.5165, 0.5165], ["O", 0.1614, 0.2462, 0.4113], ["La", 0.8742, 0.7108, 0.1625], ["La", 0.1561, 0.3342, 0.5982], ["La", 0.5006, 0.5541, 0.2137], ["Al", 0.699, 0.5248, 0.0313], ["O", 0.9425, 0.635, 0.7553], ["O", 0.3798, 0.7068, 0.4936], ["La", 0.6994, 0.3934, 0.4932], ["La", 0.5578, 0.2819, 0.0453], ["La", 0.329, 0.0659, 0.1179], ["O", 0.0432, 0.8813, 0.8223], ["O", 0.6223, 0.4431, 0.1372], ["O", 0.285, 0.7166, 0.8177], ["O", 0.2546, 0.9477, 0.2833], ["La", 0.7788, 0.2192, 0.8544], ["La", 0.19, 0.0386, 0.4852], ["O", 0.5759, 0.189, 0.8747], ["O", 0.7942, 0.0373, 0.4222], ["Al", 0.4625, 0.0615, 0.5577], ["O", 0.3307, 0.4945, 0.318], ["O", 0.1169, 0.0866, 0.0654], ["La", 0.4131, 0.8558, 0.3533], ["O", 0.2166, 0.3507, 0.7992], ["O", 0.5241, 0.7891, 0.9012], ["Al", 0.1018, 0.3053, 0.2743], ["La", 0.7697, 0.659, 0.6412], ["La", 0.9413, 0.0777, 0.1132], ["La", 0.1898, 0.7038, 0.4317], ["O", 0.7754, 0.7928, 0.3015], ["La", 0.3119, 0.515, 0.8625], ["O", 0.2447, 0.9151, 0.9974], ["O", 0.8469, 0.8413, 0.6047], ["La", 0.9746, 0.5132, 0.4364], ["La", 0.1938, 0.5449, 0.1658], ["La", 0.1357, 0.2907, 0.9795], ["La", 0.6772, 0.9419, 0.5566], ["O", 0.9699, 0.3396, 0.5376], ["O", 0.481, 0.9646, 0.0569], ["O", 0.6137, 0.5335, 0.5887], ["O", 0.8098, 0.5513, 0.4833], ["O", 0.1404, 0.4852, 0.969], ["O", 0.8371, 0.5319, 0.0932], ["O", 0.5266, 0.4065, 0.388], ["O", 0.4377, 0.5675, 0.7233], ["O", 0.9453, 0.324, 0.9709], ["O", 0.4492, 0.378, 0.8959], ["La", 0.56, 0.0034, 0.8645], ["La", 0.3702, 0.7785, 0.015], ["O", 0.4735, 0.9182, 0.5507], ["O", 0.0316, 0.6764, 0.06], ["La", 0.4498, 0.7564, 0.692], ["O", 0.7173, 0.0275, 0.759], ["O", 0.4328, 0.0626, 0.7102], ["O", 0.7478, 0.8294, 0.972], ["O", 0.0072, 0.7022, 0.3426], ["La", 0.6356, 0.853, 0.1717], ["O", 0.7737, 0.2775, 0.3465], ["O", 0.4885, 0.7463, 0.216], ["O", 0.0473, 0.437, 0.2679], ["O", 0.9465, 0.8962, 0.1642], ["O", 0.6419, 0.7834, 0.695], ["O", 0.0218, 0.0312, 0.3895], ["O", 0.2908, 0.1592, 0.9352], ["O", 0.6924, 0.602, 0.8754], ["O", 0.1346, 0.8401, 0.5465], ["O", 0.7123, 0.3924, 0.9544], ["O", 0.2088, 0.3159, 0.1781], ["La", 0.3744, 0.2311, 0.7711], ["La", 0.923, 0.8714, 0.4144], ["O", 0.9291, 0.0736, 0.8928], ["O", 0.1646, 0.1354, 0.6648], ["O", 0.3626, 0.5788, 0.0575], ["La", 0.6377, 0.1318, 0.3183], ["O", 0.2446, 0.7239, 0.2238], ["La", 0.9603, 0.5321, 0.9357], ["La", 0.3637, 0.291, 0.3548], ["La", 0.1302, 0.0427, 0.858], ["Al", 0.6507, 0.7261, 0.9305], ["O", 0.7179, 0.3347, 0.6967], ["O", 0.3537, 0.3444, 0.5783], ["O", 0.4638, 0.1981, 0.2083], ["O", 0.5862, 0.1191, 0.512], ["La", 0.5965, 0.4486, 0.7794], ["O", 0.3608, 0.1136, 0.4543], ["O", 0.9821, 0.2277, 0.2374], ["La", 0.1247, 0.8513, 0.1378], ["La", 0.8556, 0.9081, 0.8224], ["O", 0.7511, 0.1749, 0.0912]]}, "run_times": ["r²SCAN and HSE06 on the channel's crystal in our DFT code (4 atoms): 11 s on 16 vCPUs (Intel Xeon).", "melt, quench and vibrations of the glass with PET-MAD, 6 runs (95 atoms): 807 to 944 s each on 4 vCPUs (Intel Xeon).", "r²SCAN relaxation of the glass in our DFT code, 6 runs (95 atoms): 131 to 1,472 s each on 16 vCPUs (AMD EPYC, Intel Xeon).", "levels of the glass in our DFT code, once with HSE06 and twice with dielectric-dependent PBE0, 6 runs (95 atoms): 270 to 1,296 s each on 16 vCPUs (AMD EPYC, Intel Xeon).", "melt and quench of the insulator on the channel with PET-MAD, 10 runs (277 atoms): 631 to 1,499 s each on 16 vCPUs (AMD EPYC, Intel Xeon).", "r²SCAN relaxation of the stack in our DFT code, 10 runs (367 atoms): 389 to 1,281 s each on 16 vCPUs (AMD EPYC, Intel Xeon)."]}